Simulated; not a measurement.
{"material": "Al(001) on WSi₂(101) (molybdenum disilicide structure)", "family": "metal films on silicides and a germanide", "design": {"metal": "Al(001)", "substrate": "WSi2(101)"}, "interface": "Al(001) on WSi₂(101) (molybdenum disilicide structure)", "metal_structure": "fcc", "model": "A clean film on a clean face, at 0 K. It is strained to a common cell with at least six of its atoms to a layer, and never to a smaller one or a multiple of that, even where the two lattices match, so it usually meets the face at many different sites. The work of adhesion is the work to part them, or twice the metal's surface energy if that is less. The contact angle follows from it by the Young–Dupré equation.", "method": "r²SCAN+rVV10 with PAW at 450 eV, in the DFT code. The learned potential PET-MAD searched for the face's reconstruction and the film's placing, and DFT relaxed the lowest that it found, with the ceramic's lower half held and the film's outer layers rigid. There is no dipole correction. Each material's crystal and surface energy, and an insulator's band edges, were calculated once beforehand, and aren't among this design's timed runs.", "check_against_measurements": {"summary": "No measurement of wetting was found for these crystals, so the values are unchecked. On insulating oxides and halides, the same method's changes were 0.73 J/m² off, against 0.84 for predicting none.", "properties": {}}, "caution": "Some of these results are doubtful; see the notes after them.", "work_of_adhesion_J_per_m2": 2.39, "work_to_part_J_per_m2": 2.42, "work_to_part_before_sides_relax_J_per_m2": 2.81, "work_to_part_by_PET_MAD_J_per_m2": 2.22, "given_back_as_sides_relax_J_per_m2": {"film": 0.29, "ceramic": 0.1}, "contact_angle_degrees": 0, "metal_surface_energy_J_per_m2": 1.2, "ceramic_surface_energy_mean_of_both_faces_J_per_m2": 2.57, "first_layer_above_highest_ceramic_atom_angstrom": 1.66, "first_layer_to_nearest_ceramic_atom": {"Al–Si": {"least_angstrom": 2.37, "mean_angstrom": 2.51, "film_atoms": 12, "film_atoms_near_the_least": 12, "near_means_within_angstrom": 0.35}, "Al–W": {"least_angstrom": 2.7, "mean_angstrom": 2.94, "film_atoms": 12, "film_atoms_near_the_least": 9, "near_means_within_angstrom": 0.35}}, "in_the_top_angstrom_of_a_cell_of_the_bare_face": "1 Si and 1 W", "area_angstrom2": 94.6, "film_principal_strains": [0.0345, -0.0427], "angle_as_laid_between_film_shortest_in_plane_bond_and_face_shortest_repeat_degrees": 14.7, "k_mesh": [4, 2, 1], "crystals": ["WSi₂ is indexed in I4/mmm, with a = 3.205 Å, c = 7.796 Å, as DFT relaxed it. It started from the Crystallography Open Database's entry 1532195, which PET-MAD relaxed first."], "structure_relaxed_by_PET_MAD": {"cell_angstrom": [[2.23, -5.992, 0.0], [14.666, 2.996, 0.0], [0.0, 0.0, 26.615]], "elements": ["Si", "Si", "Si", "Si", "Si", "Si", "Si", "W", "W", "W", "W", "W", "W", "W", "Si", "Si", "Si", "Si", "Si", "Si", "Si", "Si", "Si", "Si", "Si", "Si", "Si", "Si", "W", "W", "W", "W", "W", "W", "W", "Si", "Si", "Si", "Si", "Si", "Si", "Si", "Si", "Si", "Si", "Si", "Si", "Si", "Si", "W", "W", "W", "W", "W", "W", "W", "Si", "Si", "Si", "Si", "Si", "Si", "Si", "Al", "Al", "Al", "Al", "Al", "Al", "Al", "Al", "Al", "Al", "Al", "Al", "Al", "Al", "Al", "Al", "Al", "Al", "Al", "Al", "Al", "Al", "Al", "Al", "Al", "Al", "Al", "Al", "Al", "Al", "Al", "Al", "Al", "Al", "Al", "Al", "Al", "Al", "Al", "Al", "Al", "Al", "Al", "Al", "Al", "Al", "Al", "Al"], "positions_angstrom": [[9.122, -1.754, 5.5], [4.613, -1.754, 5.5], [14.77, 1.242, 5.5], [10.261, 1.242, 5.5], [7.982, -4.75, 5.5], [3.474, -4.75, 5.5], [13.631, -1.754, 5.5], [11.342, -0.885, 6.45], [6.833, -0.885, 6.45], [2.324, -0.885, 6.45], [12.481, 2.111, 6.45], [10.202, -3.881, 6.45], [5.693, -3.881, 6.45], [15.85, -0.885, 6.45], [9.055, -0.015, 7.328], [4.546, -0.015, 7.328], [0.038, -0.015, 7.328], [12.425, -3.011, 7.328], [7.916, -3.011, 7.328], [3.407, -3.011, 7.328], [13.564, -0.015, 7.328], [10.174, -2.155, 8.339], [5.665, -2.155, 8.339], [1.156, -2.155, 8.339], [11.313, 0.842, 8.339], [6.804, 0.842, 8.339], [4.526, -5.151, 8.339], [14.683, -2.155, 8.339], [12.436, -1.3, 9.342], [7.927, -1.3, 9.342], [3.418, -1.3, 9.342], [13.575, 1.696, 9.342], [9.066, 1.696, 9.342], [6.788, -4.296, 9.342], [2.279, -4.296, 9.342], [10.167, -0.435, 10.336], [5.665, -0.445, 10.342], [1.162, -0.438, 10.317], [13.545, -3.444, 10.332], [9.028, -3.438, 10.331], [4.53, -3.426, 10.338], [14.686, -0.448, 10.328], [11.308, -2.587, 11.292], [6.8, -2.593, 11.304], [2.301, -2.58, 11.296], [12.441, 0.377, 11.289], [7.929, 0.425, 11.283], [3.447, 0.423, 11.293], [15.833, -2.576, 11.295], [9.043, -1.703, 12.298], [4.542, -1.728, 12.294], [14.697, 1.246, 12.273], [10.18, 1.276, 12.334], [7.918, -4.723, 12.27], [3.395, -4.718, 12.252], [13.557, -1.75, 12.292], [11.264, -0.888, 13.217], [6.766, -0.854, 13.142], [2.246, -0.8, 13.091], [12.445, 2.114, 13.119], [10.095, -3.845, 13.188], [5.593, -3.845, 13.15], [15.818, -0.837, 13.184], [5.855, -4.801, 15.352], [5.928, -2.068, 15.144], [6.352, 0.812, 15.022], [8.759, -2.495, 14.926], [8.96, 0.081, 14.504], [12.098, -2.896, 14.646], [11.404, 0.886, 15.019], [14.786, -2.388, 15.048], [13.664, -0.094, 14.422], [15.152, 2.035, 14.93], [17.598, -1.284, 14.989], [3.338, -1.538, 15.142], [1.974, 0.113, 17.105], [4.455, -3.124, 17.137], [4.881, -0.353, 17.12], [7.351, -3.493, 17.124], [7.666, -0.715, 16.99], [10.124, -3.904, 16.944], [10.441, -1.168, 16.8], [10.591, 1.589, 17.26], [13.182, -1.683, 17.052], [13.473, 1.012, 16.987], [16.158, -2.304, 17.203], [16.281, 0.396, 16.995], [5.754, -4.641, 19.121], [6.047, -1.895, 19.121], [6.34, 0.852, 19.121], [8.863, -2.394, 19.121], [9.156, 0.352, 19.121], [11.679, -2.893, 19.121], [11.972, -0.147, 19.121], [14.495, -3.393, 19.121], [14.788, -0.646, 19.121], [15.081, 2.1, 19.121], [17.604, -1.146, 19.121], [3.231, -1.395, 19.121], [1.969, 0.228, 21.116], [4.492, -3.018, 21.116], [4.785, -0.272, 21.116], [7.308, -3.518, 21.116], [7.601, -0.771, 21.116], [10.124, -4.017, 21.116], [10.417, -1.271, 21.116], [10.71, 1.476, 21.116], [13.233, -1.77, 21.116], [13.526, 0.976, 21.116], [16.049, -2.269, 21.116], [16.342, 0.477, 21.116]]}, "structure_relaxed_by_DFT": {"cell_angstrom": [[2.23, -5.992, 0.0], [14.666, 2.996, 0.0], [0.0, 0.0, 26.615]], "elements": ["Si", "Si", "Si", "Si", "Si", "Si", "Si", "W", "W", "W", "W", "W", "W", "W", "Si", "Si", "Si", "Si", "Si", "Si", "Si", "Si", "Si", "Si", "Si", "Si", "Si", "Si", "W", "W", "W", "W", "W", "W", "W", "Si", "Si", "Si", "Si", "Si", "Si", "Si", "Si", "Si", "Si", "Si", "Si", "Si", "Si", "W", "W", "W", "W", "W", "W", "W", "Si", "Si", "Si", "Si", "Si", "Si", "Si", "Al", "Al", "Al", "Al", "Al", "Al", "Al", "Al", "Al", "Al", "Al", "Al", "Al", "Al", "Al", "Al", "Al", "Al", "Al", "Al", "Al", "Al", "Al", "Al", "Al", "Al", "Al", "Al", "Al", "Al", "Al", "Al", "Al", "Al", "Al", "Al", "Al", "Al", "Al", "Al", "Al", "Al", "Al", "Al", "Al", "Al", "Al", "Al"], "positions_angstrom": [[9.122, -1.754, 5.5], [4.613, -1.754, 5.5], [14.77, 1.242, 5.5], [10.261, 1.242, 5.5], [7.982, -4.75, 5.5], [3.474, -4.75, 5.5], [13.631, -1.754, 5.5], [11.342, -0.885, 6.45], [6.833, -0.885, 6.45], [2.324, -0.885, 6.45], [12.481, 2.111, 6.45], [10.202, -3.881, 6.45], [5.693, -3.881, 6.45], [15.85, -0.885, 6.45], [9.055, -0.015, 7.328], [4.546, -0.015, 7.328], [0.038, -0.015, 7.328], [12.425, -3.011, 7.328], [7.916, -3.011, 7.328], [3.407, -3.011, 7.328], [13.564, -0.015, 7.328], [10.174, -2.155, 8.339], [5.665, -2.155, 8.339], [1.156, -2.155, 8.339], [11.313, 0.842, 8.339], [6.804, 0.842, 8.339], [4.526, -5.151, 8.339], [14.683, -2.155, 8.339], [12.436, -1.3, 9.342], [7.927, -1.3, 9.342], [3.418, -1.3, 9.342], [13.575, 1.696, 9.342], [9.066, 1.696, 9.342], [6.788, -4.296, 9.342], [2.279, -4.296, 9.342], [10.173, -0.441, 10.335], [5.67, -0.441, 10.335], [1.161, -0.439, 10.311], [13.545, -3.448, 10.332], [9.033, -3.438, 10.325], [4.533, -3.43, 10.329], [14.688, -0.454, 10.332], [11.305, -2.595, 11.3], [6.796, -2.587, 11.304], [2.297, -2.575, 11.291], [12.432, 0.365, 11.299], [7.926, 0.431, 11.282], [3.437, 0.424, 11.294], [15.824, -2.576, 11.305], [9.029, -1.705, 12.264], [4.526, -1.712, 12.277], [14.692, 1.253, 12.25], [10.173, 1.266, 12.345], [7.887, -4.707, 12.253], [3.374, -4.71, 12.232], [13.551, -1.762, 12.316], [11.25, -0.948, 13.222], [6.767, -0.835, 13.11], [2.234, -0.796, 13.068], [12.457, 2.083, 13.096], [10.092, -3.849, 13.173], [5.554, -3.833, 13.105], [15.827, -0.806, 13.165], [5.873, -4.775, 15.257], [5.89, -2.066, 15.054], [6.344, 0.782, 14.978], [8.69, -2.522, 14.842], [8.932, 0.064, 14.49], [12.008, -2.932, 14.746], [11.376, 0.841, 14.941], [14.764, -2.365, 14.936], [13.684, -0.063, 14.408], [15.12, 2.113, 14.87], [17.597, -1.209, 14.956], [3.303, -1.498, 15.104], [1.958, 0.162, 17.0], [4.465, -3.089, 17.051], [4.859, -0.324, 17.029], [7.352, -3.495, 17.027], [7.653, -0.739, 16.921], [10.136, -3.916, 16.802], [10.451, -1.196, 16.744], [10.58, 1.587, 17.137], [13.242, -1.695, 16.983], [13.453, 1.03, 16.92], [16.141, -2.287, 17.069], [16.275, 0.427, 16.934], [5.753, -4.634, 18.978], [6.046, -1.888, 18.978], [6.339, 0.859, 18.978], [8.862, -2.387, 18.978], [9.155, 0.359, 18.978], [11.678, -2.886, 18.978], [11.971, -0.14, 18.978], [14.494, -3.386, 18.978], [14.787, -0.639, 18.978], [15.08, 2.107, 18.978], [17.603, -1.139, 18.978], [3.23, -1.388, 18.978], [1.968, 0.235, 20.973], [4.491, -3.011, 20.973], [4.784, -0.265, 20.973], [7.307, -3.51, 20.973], [7.6, -0.764, 20.973], [10.123, -4.01, 20.973], [10.416, -1.264, 20.973], [10.709, 1.483, 20.973], [13.232, -1.763, 20.973], [13.525, 0.984, 20.973], [16.048, -2.262, 20.973], [16.341, 0.484, 20.973]]}, "work_of_adhesion_is_capped": "The calculated work to part is larger than the metal's own work of cohesion, so the work of adhesion is the latter. The work to part is the interface's, and a margin of under about 0.1 J/m² doesn't settle which would break first.", "notes_on_the_results": {"warnings": ["The first layer's atoms have moved sideways against one another by 0.6 Å in rms, so that layer has turned or rearranged under the rest of the film, and the results are for that structure. In PET-MAD this placing takes 2.22 J/m² to part, against a median of 2.18 for all 16."]}, "run_times": ["search of a film's placings with PET-MAD (111 atoms): 191 s on 16 vCPUs (AMD EPYC).", "r²SCAN+rVV10 relaxation of a slab, 5 runs (48 to 111 atoms): 35 to 348 s each on 16 vCPUs (AMD EPYC, Intel Xeon)."]}